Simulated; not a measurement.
{"formula": "CaFe2B6", "space_group": "Immm", "property": "plasma frequency and Fermi velocity", "method": {"name": "r²SCAN", "program": "The DFT code and BoltzTraP2 26.3.1", "known_error": "In our tests on 28 metals, its plasma frequencies missed the measured ones by 13% in the median and were mostly too high, most of all in the magnets Fe and FeSn, at 1.7 and 2.6 times the measured."}, "notes": ["BoltzTraP2 interpolated the bands from 946 irreducible k-points. The sums over the Fermi surface are at 300 K, without spin–orbit coupling, averaged over magnetic domains. The plasma frequency is Drude's, unscreened. All electrons are taken to have one mean free path λ, which isn't calculated. Correlations that make electrons heavier are left out.", "These are the figures of the magnetic order that is given, and can change much with that order.", "The remaining notes are on the crystal's structure and ground state.", "r²SCAN puts the magnetic metals Cr, Fe and Co too low in energy beside many of their compounds, so one that has been made can seem unstable, most of all where that element is among its competing phases.", "r²SCAN can give a metal moments that are too large, or that the real one lacks, and can choose the wrong order."], "caution": "The crystal's structure or ground state is in some doubt; see the notes after the results.", "structure": {"cell": {"a": 3.04, "b": 6.394, "c": 8.238}, "sites": [["Ca", "2a", 0, 0, 0], ["Fe", "4j", 0.5, 0, 0.342], ["B", "4h", 0, 0.1393, 0.5], ["B", "8l", 0, 0.2363, 0.3046]], "relaxed_in": "r²SCAN", "starting_structure": "a calculated one from the Open Quantum Materials Database"}, "values": {"plasma_frequency_eV": 1.75, "rms_fermi_velocity_1e5_m_per_s": 2.44, "resistivity_times_mean_free_path_1e-16_ohm_m2": 42.4, "lowest_plasma_frequency_eV": 1.71, "highest_plasma_frequency_eV": 1.8, "resistivity_times_mean_free_path_along_best_axis_1e-16_ohm_m2": 40.9, "resistivity_times_mean_free_path_along_worst_axis_1e-16_ohm_m2": 44.5}, "ground_state": {"method": "r²SCAN", "program": "dft", "energy_above_hull_meV_per_atom": 43, "magnetic_order": "antiferromagnetic"}, "notes_on_the_results": {"notes": ["The plasma frequency is 1.80 eV along b, 1.72 along a and 1.71 along c, with a root mean square of 1.75. On their own k-mesh, these sums have 0.17 states per eV and atom at the Fermi level.", "The resistivity times λ is 40.9 × 10⁻¹⁶ Ω m² along a, 41.9 along b and 44.5 along c, with a harmonic mean of 42.4.", "The remaining notes are on the crystal's structure and ground state.", "In its magnetic order, a distortion strains the crystal by up to 0.3% and shifts atoms by up to 0.02 Å, which is averaged out in the structure that is given."]}, "run_times": {"this_property": ["r²SCAN single point with band energies, 6 runs (18 atoms, 576 k-points, spin-polarised): from 28 s (bands at 320 k-points) to 53 s (bands at 414 k-points) on 16 vCPUs (AMD EPYC), summing to 3.7 min.", "BoltzTraP2, band interpolation and Boltzmann transport, 3 runs (18 atoms): from 4 s (10 bands, 148 irreducible k-points) to 6 s (10 bands, 946 irreducible k-points) on 4 vCPUs (AMD EPYC), summing to 14 s.", "Together these used 60 vCPU-minutes."]}}